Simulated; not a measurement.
{"material": "amorphous SiO₂/largely crystalline HfO₂ with an oxide layer of 50% In and 50% Zr", "family": "dipole layers between amorphous silica and largely crystalline hafnia", "design": {"dopant": "Zr", "codopant": "In", "share": 50}, "added_cations_1e14_per_cm2": {"In": 3.63, "Zr": 3.63}, "method": "Learned potentials made this structure. NEP89 quenched the two films, and PET-MAD relaxed them, and then, with every mass set to 25 u, melted the middle of the stack at 5000 K, held it at 3200 K for 4.5 ps, cooled it to 1400 K in 9 ps and then to 100 K, and relaxed it. r²SCAN at 500 eV (PAW, Γ point, dipole correction) then relaxed it for up to 12 steps, towards 0.12 eV/Å. Atoms tagged 0 stayed where the potentials put them, and those tagged 2 moved as one body. The undoped stacks' and crystalline oxides' values were calculated beforehand in the DFT code, with the same PAW files. A threshold shift is the vacuum step of a blank, which is the same stack with a layer of HfO₂, less this stack's.", "check_against_measurements": "This method missed its check: for six elements, differences between mean shifts were 0.32 V off, where 0.25 was allowed and predicting no change gives 0.44. That supports a large change's direction, and not its size. The other quantities are unchecked. No measured shift was compared for In. No measured shift was compared for Zr.", "limits": "There is no silicon channel, gate metal or fixed charge, and the layer was put at the interface by hand. The potentials have no explicit long-range electrostatics. PET-MAD's energies favour large dipoles more than r²SCAN's do, so it probably exaggerates differences between layers. The slab's free faces can set its gap. The melt's height is fixed by an assumed volume for each oxide, which the added thickness mostly repeats.", "note": "This is one small glass. Its step scatters from glass to glass by 0.6 to 1.2 V, depending on the layer, so only the mean of many is a prediction. A state's shares are as the DFT code divides it among the atoms, and another division would give other shares.", "zero_of_the_shifts": "The blank only adds HfO₂ to HfO₂, which should shift nothing, yet its vacuum step lies 0.26 ± 0.05 V from that of the stack with no layer, for an unknown cause. So the zero of these shifts is unsure by about that much, and those from the blank were mostly more negative than the measured ones. This layer's mean shift is negative from the blank and positive from the stack with no layer, so the calculation doesn't show which way it moves a threshold.", "threshold_shift_of_all_cells_V": {"mean": -0.121, "standard_error": 0.066, "cells": 128, "mean_from_the_stack_with_no_layer": 0.144}, "r2SCAN": {"vacuum_step_hafnia_less_silica_eV": -1.56, "slab_gap_eV": 3.815, "highest_filled_state_shares": {"O": 0.95, "Si": 0.01, "Hf": 0.04, "In": 0.0, "Zr": 0.0}, "lowest_empty_state_shares": {"O": 0.54, "Si": 0.02, "Hf": 0.08, "In": 0.31, "Zr": 0.04}, "threshold_shift_V": 1.013, "largest_force_left_eV_per_angstrom": 0.117, "dopants": {"In": {"effective_coordination_number": 5.4, "oxygen_bond_angstrom": 2.166, "share_of_its_oxygens_on_Si": 0.28, "share_of_its_oxygens_on_Hf": 0.56}, "Zr": {"effective_coordination_number": 4.49, "oxygen_bond_angstrom": 2.054, "share_of_its_oxygens_on_Si": 0.53, "share_of_its_oxygens_on_Hf": 0.24}}, "Si_O_Si_bridges": 41, "oxygens_on_one_Si": 14, "O_O_bonds": 0}, "structure_from_the_learned_potentials": {"cell_angstrom": [10.5, 10.5, 29.0], "elements": "O O Si Si O O O O O Si O O O Si Si Si O O Si O Si O O Si O Si O Si O O O O O O O Si Si O Si O Si Si Si O O O Si Si O Si O O O O Si O O Si O O O O O O Si O O O O O Si O Hf O O O O Hf Hf Hf O O O O O Hf O Hf O Hf O O O O Hf Hf O O Hf O O O Hf Hf Hf O O O O Hf O O Hf O O Hf Hf O O O O O O O O Hf O Hf O O O O Hf O O O Hf Hf O Hf O O Hf O In Zr O In O O O O O Zr Zr O O O In O O In Zr O O O", "tags": "0101110001010011111010110011101101100000001000010100000110111011010100112212122211112121211122221212111212221122211211221221111211121221222112121111111111111111111111", "positions_angstrom": [[4.548, 9.423, 6.225], [9.92, 3.612, 9.208], [1.286, 8.733, 8.834], [0.565, 2.565, 9.641], [2.118, 8.865, 14.246], [3.784, 1.414, 10.841], [8.358, 1.677, 8.395], [8.595, 7.397, 7.688], [8.01, 4.345, 7.5], [4.855, 5.435, 9.961], [7.079, 8.586, 5.735], [10.328, 1.564, 10.695], [4.397, 6.359, 8.612], [4.321, 5.8, 7.115], [3.624, 8.75, 13.715], [8.256, 9.667, 16.128], [8.945, 8.549, 10.125], [7.943, 4.685, 12.056], [9.06, 7.431, 14.37], [0.946, 1.65, 8.377], [9.362, 7.314, 9.143], [2.76, 8.645, 8.146], [6.557, 1.211, 9.906], [3.294, 0.734, 12.247], [8.089, 6.135, 5.509], [7.242, 4.876, 6.156], [4.677, 9.267, 14.837], [3.509, 2.596, 9.77], [6.976, 0.159, 16.13], [6.336, 0.711, 5.253], [7.266, 9.716, 11.982], [4.297, 5.816, 11.436], [6.229, 2.314, 7.292], [3.929, 7.168, 13.516], [3.014, 4.614, 13.58], [0.662, 1.818, 6.766], [0.393, 9.435, 6.159], [3.767, 2.085, 8.227], [6.037, 2.273, 5.695], [2.039, 2.406, 6.19], [8.977, 3.139, 7.964], [6.831, 1.205, 8.293], [0.493, 0.133, 11.268], [0.237, 0.528, 5.86], [6.647, 10.227, 7.672], [4.456, 2.57, 5.554], [3.451, 2.866, 6.81], [8.387, 8.532, 11.706], [1.895, 8.942, 5.717], [4.188, 5.639, 13.061], [9.952, 2.892, 6.681], [6.951, 3.549, 5.183], [3.434, 4.455, 7.092], [9.718, 8.455, 5.566], [8.378, 7.651, 6.101], [4.452, 3.88, 9.825], [1.987, 3.146, 10.115], [3.227, 8.516, 6.572], [9.604, 10.162, 11.926], [7.331, 7.241, 11.628], [1.655, 0.663, 12.252], [3.613, 6.975, 6.245], [3.716, 1.686, 13.502], [6.452, 5.449, 9.955], [6.135, 9.835, 6.175], [8.944, 5.981, 9.938], [0.512, 7.299, 9.01], [8.088, 8.619, 14.907], [0.296, 9.447, 7.772], [5.799, 5.492, 6.549], [7.676, 5.822, 10.947], [1.221, 9.641, 10.192], [1.401, 0.138, 22.287], [5.235, 8.892, 21.808], [8.796, 5.43, 17.759], [0.032, 0.142, 23.76], [1.144, 7.163, 20.07], [9.238, 1.887, 23.387], [1.4, 7.138, 22.286], [9.238, 8.886, 23.39], [6.231, 5.304, 18.122], [7.502, 2.153, 13.013], [0.948, 5.606, 18.017], [3.912, 7.133, 20.009], [5.281, 7.141, 23.766], [7.466, 7.211, 18.165], [8.092, 0.137, 23.816], [5.12, 5.467, 19.782], [2.512, 1.888, 22.003], [10.142, 5.54, 19.617], [6.15, 3.619, 20.123], [1.54, 1.241, 15.337], [0.033, 7.14, 23.76], [8.092, 3.638, 23.814], [3.985, 8.886, 23.391], [6.649, 7.138, 22.292], [9.08, 2.424, 17.749], [10.485, 5.394, 21.803], [2.519, 0.289, 18.466], [7.76, 1.888, 22.004], [8.607, 8.786, 17.48], [9.154, 0.216, 19.624], [7.6, 3.687, 18.244], [1.4, 3.638, 22.286], [4.96, 8.947, 19.796], [8.092, 7.137, 23.817], [5.281, 0.14, 23.765], [7.761, 5.389, 22.003], [1.03, 1.767, 18.093], [5.167, 1.696, 19.765], [7.763, 8.887, 22.004], [5.281, 3.64, 23.766], [3.984, 5.387, 23.392], [4.182, 0.439, 17.065], [1.038, 3.715, 19.95], [3.985, 1.886, 23.393], [4.836, 8.446, 16.59], [6.458, 7.073, 20.08], [10.486, 8.892, 21.804], [5.234, 5.392, 21.809], [3.723, 6.727, 16.731], [0.032, 3.639, 23.758], [2.84, 3.639, 23.814], [6.077, 8.78, 18.177], [3.438, 8.807, 18.216], [10.092, 1.95, 19.592], [3.422, 2.292, 18.86], [6.65, 0.137, 22.293], [6.308, 0.095, 20.221], [8.493, 5.922, 14.604], [6.256, 2.088, 18.094], [2.84, 0.137, 23.815], [2.55, 6.931, 18.515], [10.485, 1.893, 21.801], [2.514, 8.888, 22.0], [1.184, 0.096, 20.123], [9.237, 5.388, 23.388], [6.649, 3.638, 22.292], [5.234, 1.893, 21.808], [2.069, 3.634, 18.166], [1.293, 3.828, 16.21], [2.839, 7.138, 23.813], [10.228, 9.104, 19.495], [2.512, 5.388, 22.002], [5.308, 5.227, 16.028], [7.858, 0.976, 11.482], [5.55, 5.077, 13.872], [10.264, 2.033, 16.06], [9.11, 7.305, 19.563], [6.341, 7.096, 16.366], [10.392, 7.38, 15.379], [3.82, 0.103, 19.993], [3.83, 9.71, 12.402], [2.682, 2.926, 14.708], [5.59, 1.591, 16.298], [8.929, 3.782, 19.844], [9.428, 3.558, 14.904], [0.989, 9.303, 17.821], [0.881, 9.468, 15.64], [3.426, 5.024, 18.768], [9.602, 0.038, 15.792], [10.155, 5.307, 16.016], [7.661, 4.006, 13.9], [6.766, 3.563, 15.96], [9.4, 7.843, 12.849], [4.071, 3.248, 16.082]]}, "structure_after_r2SCAN": {"cell_angstrom": [10.5, 10.5, 29.0], "elements": "O O Si Si O O O O O Si O O O Si Si Si O O Si O Si O O Si O Si O Si O O O O O O O Si Si O Si O Si Si Si O O O Si Si O Si O O O O Si O O Si O O O O O O Si O O O O O Si O Hf O O O O Hf Hf Hf O O O O O Hf O Hf O Hf O O O O Hf Hf O O Hf O O O Hf Hf Hf O O O O Hf O O Hf O O Hf Hf O O O O O O O O Hf O Hf O O O O Hf O O O Hf Hf O Hf O O Hf O In Zr O In O O O O O Zr Zr O O O In O O In Zr O O O", "tags": "0101110001010011111010110011101101100000001000010100000110111011010100112212122211112121211122221212111212221122211211221221111211121221222112121111111111111111111111", "positions_angstrom": [[4.548, 9.423, 6.225], [9.933, 3.618, 9.197], [1.286, 8.733, 8.834], [0.565, 2.562, 9.633], [1.899, 8.752, 13.692], [3.932, 1.44, 10.809], [8.358, 1.677, 8.395], [8.595, 7.397, 7.688], [8.01, 4.345, 7.5], [4.875, 5.41, 9.863], [7.079, 8.586, 5.735], [10.326, 1.552, 10.665], [4.397, 6.359, 8.612], [4.321, 5.8, 7.115], [3.463, 8.65, 13.375], [8.027, 9.528, 15.779], [8.855, 8.54, 10.062], [7.878, 4.472, 11.789], [8.881, 7.29, 14.088], [0.946, 1.65, 8.377], [9.371, 7.309, 9.111], [2.76, 8.645, 8.146], [6.593, 1.167, 9.904], [3.438, 0.671, 12.141], [8.089, 6.135, 5.509], [7.242, 4.876, 6.156], [4.39, 9.285, 14.553], [3.516, 2.588, 9.758], [6.748, 0.001, 15.744], [6.336, 0.711, 5.253], [7.255, 9.607, 11.876], [4.284, 5.933, 11.26], [6.229, 2.314, 7.292], [3.857, 7.062, 13.424], [2.914, 4.478, 13.212], [0.662, 1.818, 6.766], [0.393, 9.435, 6.159], [3.767, 2.085, 8.227], [6.037, 2.273, 5.695], [2.039, 2.406, 6.19], [8.977, 3.139, 7.964], [6.831, 1.205, 8.293], [0.55, 0.174, 11.314], [0.237, 0.528, 5.86], [6.647, 10.227, 7.672], [4.456, 2.57, 5.554], [3.451, 2.866, 6.81], [8.134, 8.303, 11.525], [1.895, 8.942, 5.717], [4.09, 5.556, 12.82], [9.952, 2.892, 6.681], [6.951, 3.549, 5.183], [3.434, 4.455, 7.092], [9.718, 8.455, 5.566], [8.378, 7.651, 6.101], [4.43, 3.873, 9.84], [1.994, 3.1, 10.14], [3.227, 8.516, 6.572], [9.746, 10.288, 12.136], [7.114, 7.042, 11.417], [1.802, 0.822, 12.145], [3.613, 6.975, 6.245], [3.915, 1.455, 13.514], [6.462, 5.29, 9.71], [6.135, 9.835, 6.175], [8.97, 5.965, 9.891], [0.512, 7.299, 9.01], [7.852, 8.43, 14.601], [0.296, 9.447, 7.772], [5.799, 5.492, 6.549], [7.634, 5.649, 10.747], [1.201, 9.644, 10.206], [1.03, -0.019, 21.766], [4.865, 8.735, 21.286], [8.495, 5.251, 17.312], [-0.338, -0.016, 23.238], [0.808, 7.006, 19.565], [8.868, 1.73, 22.866], [1.03, 6.981, 21.764], [8.868, 8.729, 22.868], [5.93, 5.132, 17.671], [7.389, 1.968, 12.912], [0.622, 5.438, 17.52], [3.587, 7.012, 19.484], [4.91, 6.984, 23.244], [7.195, 7.005, 17.724], [7.722, -0.02, 23.294], [4.773, 5.308, 19.283], [2.142, 1.731, 21.482], [9.794, 5.325, 19.132], [5.794, 3.449, 19.621], [1.35, 1.067, 14.931], [-0.337, 6.983, 23.239], [7.722, 3.481, 23.293], [3.615, 8.729, 22.869], [6.279, 6.981, 21.77], [8.777, 2.233, 17.265], [10.115, 5.236, 21.281], [2.197, 0.115, 17.978], [7.39, 1.731, 21.482], [8.378, 8.643, 17.136], [8.818, 0.048, 19.139], [7.265, 3.457, 17.729], [1.03, 3.481, 21.765], [4.665, 8.802, 19.259], [7.722, 6.98, 23.295], [4.911, -0.018, 23.243], [7.391, 5.232, 21.481], [0.715, 1.61, 17.585], [4.844, 1.539, 19.212], [7.393, 8.73, 21.482], [4.911, 3.482, 23.245], [3.614, 5.23, 22.871], [3.861, 0.415, 16.675], [0.696, 3.562, 19.466], [3.615, 1.729, 22.871], [4.603, 8.108, 16.098], [6.121, 6.914, 19.584], [10.116, 8.735, 21.282], [4.864, 5.235, 21.287], [3.436, 6.455, 16.3], [-0.338, 3.482, 23.237], [2.47, 3.482, 23.293], [5.803, 8.559, 17.643], [3.185, 8.651, 17.639], [9.767, 1.762, 19.101], [3.059, 2.145, 18.474], [6.28, -0.02, 21.771], [5.975, -0.072, 19.686], [8.342, 5.781, 14.294], [5.898, 1.94, 17.542], [2.47, -0.02, 23.293], [2.21, 6.83, 18.029], [10.115, 1.736, 21.28], [2.144, 8.731, 21.478], [0.827, -0.051, 19.606], [8.866, 5.23, 22.867], [6.279, 3.481, 21.77], [4.864, 1.736, 21.287], [1.788, 3.47, 17.719], [1.146, 3.681, 15.733], [2.469, 6.98, 23.292], [9.864, 8.917, 18.964], [2.142, 5.231, 21.48], [5.019, 4.969, 15.663], [7.958, 0.862, 11.43], [5.434, 4.932, 13.546], [10.037, 1.842, 15.632], [8.776, 7.101, 19.134], [6.114, 6.83, 15.87], [10.234, 7.273, 15.036], [3.487, -0.084, 19.485], [3.818, 9.596, 12.084], [2.46, 2.779, 14.32], [5.23, 1.319, 15.682], [8.591, 3.583, 19.366], [9.285, 3.432, 14.552], [0.738, 9.07, 17.352], [0.673, 9.327, 15.14], [3.062, 4.882, 18.354], [9.383, -0.142, 15.409], [9.984, 5.161, 15.648], [7.494, 3.858, 13.656], [6.56, 3.407, 15.56], [9.242, 7.712, 12.576], [3.815, 3.118, 15.711]]}, "run_times": ["melt and quench of 2 cells with the learned potential PET-MAD, 64 runs (166 atoms): 2,356 to 4,833 s each on 4 vCPUs (AMD EPYC, Intel Xeon).", "r²SCAN relaxation, 128 runs (166 atoms): 92 to 1,070 s each on 16 vCPUs (AMD EPYC, Intel Xeon).", "HSE06 single point, 4 runs (166 atoms): 469 to 972 s each on 16 vCPUs (AMD EPYC, Intel Xeon)."]}